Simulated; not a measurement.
{"formula": "Hf4BiAsP2", "space_group": "P-6m2", "property": "phonon-limited electrical resistivity", "method": {"name": "Harmonic phonons and their coupling to the electrons by linear response in r²SCAN, without spin–orbit coupling, and then the Boltzmann equation, whose result our own script scales to the converged plasma energy", "program": "dft", "known_error": "In our tests it gave 0.35 to 1.6 times the measured resistivities of 37 compounds, and typically 0.85 times."}, "notes": ["Bi and As are ordered here on sites with like surroundings, over which a real sample may mix them at random. The resistivity is the ordered model's. Scattering by disorder is left out, and can far outweigh the phonons', so the disordered alloy's may be many times higher.", "The mesh of phonons stands for a supercell 11 Å wide. The electrons' smearing of 0.4 eV, with which the phonons were calculated, can hide a weak charge-density wave. For the sums over the Fermi surface, the phonons and their coupling were interpolated onto a much denser mesh.", "The resistivity that is given without an axis is the inverse of the conductivity's mean over directions, the mean free path is a mean too, and the plasma energy a root mean square.", "Spin–orbit coupling is left out, which may matter with Bi.", "In our tests on 20 superconductors, λ in r²SCAN was typically 1.5 times the value inferred from experiment."], "structure": {"cell": {"a": 3.767, "c": 12.985}, "sites": [["Hf", "2g", 0, 0, 0.3678], ["Hf", "2h", "1/3", "2/3", 0.1584], ["Bi", "1a", 0, 0, 0], ["As", "1d", "1/3", "2/3", 0.5], ["P", "2i", "2/3", "1/3", 0.2612]], "relaxed_in": "r²SCAN", "starting_structure": "a calculated one from the Open Quantum Materials Database"}, "values": {"resistivity_300K_microohm_cm": 35, "resistivity_by_axis_300K_microohm_cm": {"a": 30, "c": 58}, "resistivity_rise_300K_percent_per_K": 0.36, "resistivity_77K_microohm_cm": 6.1, "resistivity_of_8nm_wire_along_best_of_three_axes_300K_microohm_cm": 64, "current_weighted_mean_free_path_300K_nm": 13, "drude_lifetime_300K_fs": 22, "electronic_thermal_conductivity_by_wiedemann_franz_300K_W_per_m_K": 21, "plasma_energy_eV": 2.5, "plasma_energy_by_axis_eV": {"a": 2.7, "c": 1.9}, "root_mean_square_fermi_speed_1e6_m_per_s": 0.46, "states_of_both_spins_at_fermi_level_per_eV_per_atom": 0.22, "electron_phonon_coupling_lambda": 0.19, "transport_electron_phonon_coupling": 0.21, "phonon_energy_below_which_half_of_the_transport_coupling_lies_meV": 14, "phonon_energy_below_which_half_of_the_resistivity_at_77K_lies_meV": 13}, "ground_state": {"method": "r²SCAN", "program": "dft", "energy_above_hull_meV_per_atom": 6, "magnetic_order": "none"}, "notes_on_the_results": {"notes": ["In μΩ cm, the resistivity is 1207 times the transport coupling, λ_tr, over the square of the plasma energy in eV, times 0.95 for how fully 300 K excites the phonons, and times 0.91 for the rest: the current favours the states that scatter least, and the bands change within kT of the Fermi level. The rise with temperature and the value at 77 K are by Ziman's formula, which at 77 K lay 10 to 80% above the full Boltzmann equation in our tests.", "The wire is a square one along a, the best of three directions at right angles, whose walls scatter every electron diffusely. Wires in other directions may differ: in our two tests on cubic metals, they gave up to 7% more in NiAl, and about twice as much in ReO₃.", "The mean free path isn't scaled to the converged plasma energy, and its convergence with the mesh for the Fermi surface wasn't checked. With an eighth of the points on the mesh for the Fermi surface, the resistivity comes out within 1%, and the wire's differs by under 1%. The density of states on the mesh for the Fermi surface is 5% above the converged one, so λ is probably about as much too high. The figure that is given for the states at the Fermi level is the converged one, and not the mesh's. The phonons' own mesh wasn't refined. The phonons were calculated directly at none of the wavevectors that would double the primitive cell, so an instability there could be missed."]}, "run_times": {"this_property": ["r²SCAN single point, 2 runs (8 atoms): 9 s (72 k-points) and 38 s (676 k-points) on 4 vCPUs (Intel Xeon).", "r²SCAN relaxation (8 atoms, 300 k-points, 2 steps): 18 s on 4 vCPUs (Intel Xeon).", "r²SCAN DFPT electron–phonon coupling with its ground state, Boltzmann resistivity and Eliashberg equations (8 atoms, 243 k-points, 9-point q-mesh, 4,608-point fine k- and q-mesh): 19 min on 60 vCPUs (Intel Xeon).", "Together these used 19 vCPU-hours."]}}